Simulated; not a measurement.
{"material": "Fe₃Ge on 4H-SiC(000-1)", "family": "contacts to silicon carbide", "design": {"semiconductor": "4H-SiC", "face": "(000-1)", "contact": "Fe3Ge"}, "method": "Our DFT code. The contact is strained by up to 7% to fit the semiconductor's face, in up to eight orientations. For each, the learned potential PET-MAD searches where the two crystals end and how their outer atoms lie. Cells are ranked by its interface energy plus its energy for straining 1 nm of the contact. The lowest four, of those within 0.4 J/m² of the lowest, are relaxed in r²SCAN with PAW at 480 eV. Each alternates semiconductor and contact, with no vacuum and two interfaces, which are searched separately. Unless the face is polar, its barrier is the mean of the two. The electrostatic potential in the semiconductor's middle places the bulk's HSE06 band edges against r²SCAN's Fermi level, and the result is the mean over the cells. A cell's k-mesh is shifted to leave out the zone's centre and its other high-symmetry points, so that r²SCAN's narrow gap holds the Fermi level back less. VASP supplied the edges' small steps from the k-mesh to the true extrema, and the valence edge's rise by spin–orbit coupling.", "check_against_measurements": {"summary": "This method failed its comparison with measurements on such contacts. Against 8 published barriers of cleanly laid or reacted contacts on bare 6H-SiC, it was 0.39 eV off (root mean square), and 0.18 eV too high on average. Seven more, on oxygen-covered 3C-SiC, were 0.71 eV too low. Over all 15, the difference between two contacts was 0.51 eV off, which is worse than the 0.41 eV of predicting none, and had the right sign in only 12 of 23 pairs that differ by 0.2 eV or more. Most compounds, and interface energies, are unchecked. The calculated gaps are 0.11 to 0.14 eV under the measured ones in Hara's thesis (Kyoto University). So these values are this method's, and aren't known to be a real contact's.", "properties": {}}, "no_result": "2 of its 2 cells gave no result, as their electrons didn't reach self-consistency, their distances or energies were impossible, or their runs were lost.", "run_times": ["structure search with the learned potential PET-MAD, 2 runs (81 to 208 atoms): 753 to 1,096 s each on 16 vCPUs (AMD EPYC).", "r²SCAN relaxation in our DFT code, with no result: 2,774 s on 16 vCPUs (Intel Xeon).", "r²SCAN relaxation in our DFT code (208 atoms): 9,836 s on 16 vCPUs (Intel Xeon).", "a step, with no result: 45,101 s on 16 vCPUs (Intel Xeon)."]}